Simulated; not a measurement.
{"formula": "La2Ir4SnAs3", "space_group": "P-4m2", "property": "orbital make-up of the electronic states", "method": {"name": "r²SCAN, with Löwdin's projections of the states", "program": "our DFT code", "known_error": "In our tests on 61 crystals, our DFT code and VASP agreed within 0.05 eV on a centre and 1 point on a share nine times in ten, but another choice of orbitals often changes a share by 10 to 60% of itself, and typically moves a centre by 0.1 eV, or by 0.3 for an early metal's d and 0.7 for a metal's p."}, "notes": ["Our DFT code projects the states on free atoms' orbitals, made orthogonal by Löwdin's method, and our own script averages over energy, so counts and shares are approximate.", "A shell's centre is the mean energy of the middle 80% of its filled states, over all its element's atoms, and its marks are the means around their 10% and 90% points. Its count includes its share of the bonds, so a formally empty shell has one too.", "Energies are from the Fermi level, and states are counted down to −12 eV, or −17 for La 5d, Sn 5s, Sn 5p, As 4s and As 4p. A shell may have gaps between its marks, so its centre is a mean and needn't be a level. Weight in a distant band can pull a mark far out, and the centre too.", "Densities of states are of both spins, and are converged to about 5%, except beside narrow peaks and in dips. Those at the Fermi level are averaged over about 0.1 eV, so beside a steep edge they take in its tail.", "The rest of the states lies in shells that aren't named, such as most elements' outer s, or in no orbital, as between the atoms. Most metals' empty p shells aren't projected on, so their neighbours' counts and shares take in part of that weight.", "The d shell of La is wide enough to take in part of the neighbours' states, so its weight in the filled states and at the Fermi level can be too high.", "The f shell of La is empty in the free atom, so its count is mixed in from other states, and its weight in the filled states and at the Fermi level depends much on the projection.", "These states are calculated without spin–orbit coupling, which would split Ir 5d and Sn 5p."], "values": {"filled_shells": {"La 5d": {"electrons_per_atom": 2.2, "centre_eV": -2.91, "lower_mark_eV": null, "upper_mark_eV": -0.4}, "La 4f": {"electrons_per_atom": 0.2, "centre_eV": -2.03, "lower_mark_eV": -5.1, "upper_mark_eV": -0.2}, "Ir 5d": {"electrons_per_atom": 8.0, "centre_eV": -3.07, "lower_mark_eV": -5.5, "upper_mark_eV": -1.3}, "Sn 5s": {"electrons_per_atom": 1.3, "centre_eV": -8.1, "lower_mark_eV": -10.5, "upper_mark_eV": -2.4}, "Sn 5p": {"electrons_per_atom": 2.5, "centre_eV": -3.97, "lower_mark_eV": null, "upper_mark_eV": -0.7}, "As 4s": {"electrons_per_atom": 1.5, "centre_eV": -12.22, "lower_mark_eV": -13.0, "upper_mark_eV": -5.9}, "As 4p": {"electrons_per_atom": 3.4, "centre_eV": -4.88, "lower_mark_eV": -7.0, "upper_mark_eV": -1.3}}, "states_at_the_fermi_level_per_eV_per_atom": 0.56, "mean_states_per_eV_per_atom_in_ranges_from_the_fermi_level": {"−1.5 to 0 eV": 0.55, "−0.3 to 0 eV": 0.53, "0 to 0.3 eV": 0.47, "0 to 1.5 eV": 0.45}, "shares_at_the_fermi_level_percent": {"Ir 5d": 36, "La 5d": 25, "As 4p": 17, "Sn 5p": 7, "La 4f": 4, "As 4s": 3, "Sn 5s": 2, "the rest": 7}, "states_at_the_fermi_level_per_eV_per_atom_of_its_element": {"La 5d": 0.69, "La 4f": 0.12, "Ir 5d": 0.5, "Sn 5s": 0.1, "Sn 5p": 0.37, "As 4s": 0.053, "As 4p": 0.31}}, "structure": {"cell": {"a": 4.257, "c": 10.682}, "sites": [["La", "2g", 0, 0.5, 0.2418], ["Ir", "1a", 0, 0, 0], ["Ir", "1b", 0.5, 0.5, 0], ["Ir", "2g", 0, 0.5, 0.6421], ["Sn", "1c", 0.5, 0.5, 0.5], ["As", "1d", 0, 0, 0.5], ["As", "2g", 0, 0.5, 0.8681]], "relaxed_in": "r²SCAN", "starting_structure": "a calculated one from the Alexandria database"}, "ground_state": {"method": "r²SCAN", "program": "our DFT code", "energy_above_hull_meV_per_atom": 77, "magnetic_order": "none"}, "notes_on_the_results": {"notes": ["Part of La 5d lies far down, among the s bands, which pull its lower mark down to −8.6 eV, so that isn't given as a value.", "Part of Sn 5p lies far down, among the s bands, which pull its lower mark down to −8.9 eV, so that isn't given as a value.", "Within 1.5 eV of the Fermi level the density of states, per eV and atom and averaged over about 0.1 eV, is highest (0.69) at −0.90 eV. Within 1.5 eV of the Fermi level it is lowest (0.24) at the upper end of that range."]}, "run_times": {"this_property": ["Our DFT code, r²SCAN single point with density of states (10 atoms, 256 k-points, 1,536-point k-mesh for the density of states): 40 s on 16 vCPUs (AMD EPYC)."]}}